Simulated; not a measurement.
{"formula": "C34H26Co2N8O10", "space_group": "P-1", "property": "refractive index and optical absorption", "method": {"name": "r²SCAN+rVV10 by independent particles, moved to HSE06's gap, without excitons, local fields, phonons or spin–orbit coupling", "program": "dft", "known_error": "We have no test on magnets, and in our tests on 54 other crystals with direct gaps over 1.2 eV, it missed the refractive index measured below the gap by 3% on average."}, "notes": ["In a magnet one shift for all transitions is crude, and those within an ion's own shell, which colour many such crystals, are missing.", "The onsets share the error of HSE06's gap. In our tests on 44 magnetic insulators of 3d metals, HSE06 missed the measured gap, mostly an edge of absorption, by 0.7 eV on average, and was usually too wide.", "Coordinates of k are in the reciprocal axes of the conventional cell.", "The remaining notes are on the crystal's structure and ground state.", "Without a U, the gap in r²SCAN+rVV10 of a compound with moments on an open d shell can be several times too narrow.", "r²SCAN+rVV10 can choose the wrong magnetic order, or give one to a crystal that really has none."], "caution": "The crystal's structure or ground state is in some doubt; see the notes after the results.", "structure": {"cell": {"a": 9.479, "b": 10.021, "c": 10.424, "alpha": 63.4, "beta": 70.26, "gamma": 85.24}, "sites": [["Co", "2i", 0.1117, 0.4955, 0.2186], ["C", "2i", 0.0775, 0.1675, 0.3078], ["C", "2i", 0.0789, 0.7995, 0.9897], ["C", "2i", 0.1543, 0.0598, 0.2746], ["C", "2i", 0.1511, 0.9093, 0.8479], ["C", "2i", 0.1911, 0.5773, 0.5751], ["C", "2i", 0.2716, 0.2824, 0.105], ["C", "2i", 0.2899, 0.7163, 0.9018], ["C", "2i", 0.3389, 0.5062, 0.3068], ["C", "2i", 0.3496, 0.5347, 0.5326], ["C", "2i", 0.3599, 0.0564, 0.5339], ["C", "2i", 0.3893, 0.0656, 0.0718], ["C", "2i", 0.3943, 0.9288, 0.645], ["C", "2i", 0.4203, 0.507, 0.4064], ["C", "2i", 0.4302, 0.5266, 0.6247], ["C", "2i", 0.4305, 0.9262, 0.1585], ["C", "2i", 0.4574, 0.1391, 0.9144], ["C", "2i", 0.4656, 0.1271, 0.3892], ["O", "2i", 0.0519, 0.2251, 0.6514], ["O", "2i", 0.1012, 0.4758, 0.6987], ["O", "2i", 0.1592, 0.7045, 0.5003], ["O", "2i", 0.1957, 0.5055, 0.359], ["O", "2i", 0.4084, 0.5029, 0.1832], ["N", "2i", 0.152, 0.3059, 0.202], ["N", "2i", 0.1662, 0.6797, 0.0222], ["N", "2i", 0.2763, 0.1339, 0.1455], ["N", "2i", 0.2852, 0.8552, 0.7923], ["H", "2i", 0.0283, 0.2022, 0.929], ["H", "2i", 0.0258, 0.8419, 0.6025], ["H", "2i", 0.0109, 0.7332, 0.4123], ["H", "2i", 0.0865, 0.3113, 0.655], ["H", "2i", 0.1184, 1.0179, 0.7829], ["H", "2i", 0.1332, 0.9404, 0.3258], ["H", "2i", 0.2519, 0.1023, 0.5581], ["H", "2i", 0.3592, 0.3653, 0.012], ["H", "2i", 0.3824, 0.6469, 0.8917], ["H", "2i", 0.3768, 0.548, 0.7227], ["H", "2i", 0.3765, 0.8699, 0.2812], ["H", "2i", 0.4213, 0.2458, 0.8485], ["H", "2i", 0.4367, 0.2261, 0.3044]], "relaxed_in": "r²SCAN+rVV10", "starting_structure": "a measured one from the Crystallography Open Database"}, "values": {"refractive_index_at_long_wavelengths": 1.72, "electronic_permittivity": 2.95, "refractive_index_at_589_nm": 1.75, "refractive_index_at_589_nm_by_polarisation": {"at 42° from c": 1.59, "at 52° from b": 1.78, "at 53° from a": 1.89}, "birefringence_at_long_wavelengths": 0.277, "birefringence_at_589_nm": 0.302, "abbe_number": 26, "onset_of_direct_absorption_at_1_per_μm_eV": 3.96, "onset_above_band_gap_eV": 0.03, "onset_of_direct_absorption_at_10_per_μm_eV": 4.12, "direct_absorption_at_589_nm_per_μm": 0, "efficiency_of_an_ideal_solar_cell_0.5_μm_thick_by_direct_absorption_percent": 0.0}, "ground_state": {"method": "r²SCAN+rVV10", "program": "dft", "energy_above_hull_meV_per_atom": 210, "magnetic_order": "antiferromagnetic", "kind_of_order_is_decided_in_this_method": false}, "notes_on_the_results": {"notes": ["Every transition is moved up by 1.65 eV, which makes the least direct gap 3.96 eV, as in HSE06. The band gap in HSE06 is 3.93 eV, and without phonons nothing is absorbed between the two.", "The transition across r²SCAN+rVV10's least direct gap, at the zone-boundary point k = (0.5, 0.5, 0.5), is weak: its Kane energy 2|p|²/m is 0.06 eV, as a mean over polarisations. The first transition at that point whose mean Kane energy is 1 eV or more lies 1.57 eV higher.", "The polarisations' onsets lie close together: their spread, from where one reaches 1 per μm to where all do, is 0.01 eV.", "Up to 11 eV, the mean ε₂, smoothed by 0.1 eV, has peaks of 0.45 at 4.1 eV, 2.6 at 5.7 eV, 2.8 at 7.1 eV and 2.0 at 8.8 eV.", "The remaining notes are on the crystal's structure and ground state.", "The magnetic order is undecided, since the lowest states are too close to rank with confidence.", "The gap depends on the order: in r²SCAN+rVV10 and on the same k-points, another state, with a net moment of 3.0 μB per formula unit, has a gap that is 0.10 eV narrower."]}, "run_times": {"this_property": ["HSE06 single point with band energies (80 atoms, 8 k-points, bands at 4 k-points, spin-polarised): 1.9 min on 32 vCPUs (AMD EPYC).", "r²SCAN+rVV10 single point with independent-particle optics (80 atoms, 60 k-points, 355 bands, k·p interpolation between the k-points, spin-polarised): 6.7 min on 16 vCPUs (AMD EPYC).", "r²SCAN+rVV10 single point with independent-particle optics (80 atoms, 60 k-points, 1 k-point for the optics, 114 empty bands, spin-polarised): 8.5 min on 16 vCPUs (AMD EPYC).", "Together these used 5.0 vCPU-hours."]}}